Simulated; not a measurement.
{"material": "amorphous Al₀.₅Hf₀.₅O₁.₅N₀.₁₇ on 4H-SiC", "family": "amorphous insulators on GaN and silicon carbide", "design": {"channel": "4H-SiC", "host": "Al", "guest": "Hf", "share": 0.5, "nitrogen": 0.1}, "what": "one periodic stack of amorphous Al₀.₅Hf₀.₅O₁.₅N₀.₁₇ and 4H-SiC(0001), with two interfaces", "formula": "Al20Hf20C120H24N8O70Si120", "method": "Quenched from the melt with the learned potential PET-MAD, and partly relaxed in r²SCAN with the channel's inner planes held. The barriers use this stack's line-up, HSE06 edges for the channel, and dielectric-dependent PBE0 edges for the vibrating glass. The channel is two mirrored halves, whose backs are capped with hydrogen and face each other across a gap.", "check_against_measurements": {"summary": "Barriers for holes were compared with 18 photoemission values from three groups, mostly of simple oxides on GaN. A change of insulator within one group's values was 0.63 eV off, against 1.03 eV for predicting no change, but among the metal oxides alone it was hardly better than predicting no change. Barriers for electrons failed the same check (1.6 eV off, no better than no change), and oxynitrides, the interface's own dipole and the other properties are unchecked.", "properties": {"barrier for holes": {"bar": "missed, with an error in a change of 0.63 eV, where 0.5 was allowed and predicting no change gives 1.03", "least_change_taken_as_resolved": "0.65 eV"}}, "failed": {"barrier for electrons": "an error in a change of 1.63 eV, against a bar of 0.50 and 1.60 for predicting no change"}}, "known_limit": "Against 12 measured cases on GaN and SiC, ten of this method's conduction edges were within about 0.8 eV, as often high as low. MgO's was about 3 eV too low, and that of an oxide of Al and Ti 1.5 eV too high. So a change in the barrier for electrons between insulators was no better than predicting none.", "caveats": ["By our own rule, a cell is partly crystallised if its cations' strongest Bragg peak is over half a perfect crystal's. Glassy ones have 0.15 to 0.4 of it, and some lie between.", "The hybrid's gaps of these glasses can miss those of real films by about 2 eV either way. Silica's is 9.9 eV against a measured 8.9 (Afanas'ev and Stesmans, 2000), and MgO's barriers on GaN are 2.3 eV for holes and 0.1 for electrons, against a measured 1.2 and 2.8 (Supardan and colleagues, 2019)."], "against_photoemission": "This very pair wasn't compared. In the check's Al₂Hf₂O₇ on 4H-SiC, the insulator's conduction edge over the channel's valence edge is 0.24 eV below one group's measured value, and the barrier for holes is 1.01 eV above one group's measured value. Nitrogen moves the valence edge, and this design may miss by another amount.", "quench_ps": 13.8, "partly_crystallised": false, "strongest_bragg_peak_of_the_cations": 0.326, "barriers_ev": {"electrons": 0.902, "holes": 1.708}, "r2scan_gap_at_one_k_point_ev": 2.744, "largest_force_left_ev_angstrom": 0.04, "structure_from_learned_potential": {"lattice_angstrom": [[9.228, 5.328, 0.0], [-9.228, 5.328, 0.0], [0.0, 0.0, 44.212]], "sites_fractional": [["Si", 0.9989, 0.4964, 0.62], ["Si", 0.1734, 0.8373, 0.6206], ["Si", 0.0092, 0.0038, 0.621], ["Si", 0.1665, 0.3297, 0.6192], ["Si", 0.3367, 0.668, 0.6209], ["Si", 0.3393, 0.169, 0.6195], ["Si", 0.5043, 0.5014, 0.6206], ["Si", 0.6709, 0.834, 0.6203], ["Si", 0.5034, 0.0024, 0.6192], ["Si", 0.6692, 0.3358, 0.6189], ["Si", 0.8342, 0.6684, 0.62], ["Si", 0.8354, 0.1658, 0.6195], ["C", 0.1681, 0.6664, 0.607], ["C", 0.3372, 0.002, 0.6049], ["C", 0.1721, 0.1677, 0.6054], ["C", 0.3349, 0.4998, 0.607], ["C", 0.5025, 0.8343, 0.6063], ["C", 0.5032, 0.3353, 0.6054], ["C", 0.6681, 0.6675, 0.6053], ["C", 0.8394, 0.0008, 0.6064], ["C", 0.67, 0.1686, 0.6056], ["C", 0.8356, 0.5015, 0.6057], ["C", 0.0042, 0.8351, 0.607], ["C", 0.0018, 0.3324, 0.605], ["Si", 0.1668, 0.6667, 0.5635], ["Si", 0.3338, 0.0002, 0.5627], ["Si", 0.1674, 0.1666, 0.5628], ["Si", 0.3336, 0.5001, 0.5634], ["Si", 0.5001, 0.8332, 0.5632], ["Si", 0.5004, 0.3337, 0.5628], ["Si", 0.6667, 0.6667, 0.563], ["Si", 0.8347, 1.0, 0.5633], ["Si", 0.6672, 0.167, 0.5628], ["Si", 0.8336, 0.5002, 0.5629], ["Si", 0.0007, 0.8339, 0.5635], ["Si", 0.0002, 0.3331, 0.5626], ["C", 0.1667, 0.5, 0.5488], ["C", 0.3333, 0.8333, 0.5488], ["C", 0.1667, 1.0, 0.5488], ["C", 0.3333, 0.3333, 0.5488], ["C", 0.5, 0.6667, 0.5488], ["C", 0.5, 0.1667, 0.5488], ["C", 0.6667, 0.5, 0.5488], ["C", 0.8333, 0.8333, 0.5488], ["C", 0.6667, 1.0, 0.5488], ["C", 0.8333, 0.3333, 0.5488], ["C", 0.0, 0.6667, 0.5488], ["C", 0.0, 0.1667, 0.5488], ["Si", 0.1667, 0.5, 0.5059], ["Si", 0.3333, 0.8333, 0.5059], ["Si", 0.1667, 1.0, 0.5059], ["Si", 0.3333, 0.3333, 0.5059], ["Si", 0.5, 0.6667, 0.5059], ["Si", 0.5, 0.1667, 0.5059], ["Si", 0.6667, 0.5, 0.5059], ["Si", 0.8333, 0.8333, 0.5059], ["Si", 0.6667, 1.0, 0.5059], ["Si", 0.8333, 0.3333, 0.5059], ["Si", 0.0, 0.6667, 0.5059], ["Si", 0.0, 0.1667, 0.5059], ["C", 0.1667, 0.6667, 0.4917], ["C", 0.3333, 0.0, 0.4917], ["C", 0.1667, 0.1667, 0.4917], ["C", 0.3333, 0.5, 0.4917], ["C", 0.5, 0.8333, 0.4917], ["C", 0.5, 0.3333, 0.4917], ["C", 0.6667, 0.6667, 0.4917], ["C", 0.8333, 0.0, 0.4917], ["C", 0.6667, 0.1667, 0.4917], ["C", 0.8333, 0.5, 0.4917], ["C", 0.0, 0.8333, 0.4917], ["C", 0.0, 0.3333, 0.4917], ["Si", 0.1667, 0.6667, 0.449], ["Si", 0.3333, 0.0, 0.449], ["Si", 0.1667, 0.1667, 0.449], ["Si", 0.3333, 0.5, 0.449], ["Si", 0.5, 0.8333, 0.449], ["Si", 0.5, 0.3333, 0.449], ["Si", 0.6667, 0.6667, 0.449], ["Si", 0.8333, 0.0, 0.449], ["Si", 0.6667, 0.1667, 0.449], ["Si", 0.8333, 0.5, 0.449], ["Si", 0.0, 0.8333, 0.449], ["Si", 0.0, 0.3333, 0.449], ["C", 1.0, 0.5, 0.4349], ["C", 0.1667, 0.8333, 0.4349], ["C", 0.0, 0.0, 0.4349], ["C", 0.1667, 0.3333, 0.4349], ["C", 0.3333, 0.6667, 0.4349], ["C", 0.3333, 0.1667, 0.4349], ["C", 0.5, 0.5, 0.4349], ["C", 0.6667, 0.8333, 0.4349], ["C", 0.5, 1.0, 0.4349], ["C", 0.6667, 0.3333, 0.4349], ["C", 0.8333, 0.6667, 0.4349], ["C", 0.8333, 0.1667, 0.4349], ["Si", 1.0, 0.5, 0.392], ["Si", 0.1667, 0.8333, 0.392], ["Si", 0.0, 0.0, 0.392], ["Si", 0.1667, 0.3333, 0.392], ["Si", 0.3333, 0.6667, 0.392], ["Si", 0.3333, 0.1667, 0.392], ["Si", 0.5, 0.5, 0.392], ["Si", 0.6667, 0.8333, 0.392], ["Si", 0.5, 1.0, 0.392], ["Si", 0.6667, 0.3333, 0.392], ["Si", 0.8333, 0.6667, 0.392], ["Si", 0.8333, 0.1667, 0.392], ["C", 0.1667, 0.6667, 0.3778], ["C", 0.3333, 0.0, 0.3778], ["C", 0.1667, 0.1667, 0.3778], ["C", 0.3333, 0.5, 0.3778], ["C", 0.5, 0.8333, 0.3778], ["C", 0.5, 0.3333, 0.3778], ["C", 0.6667, 0.6667, 0.3778], ["C", 0.8333, 0.0, 0.3778], ["C", 0.6667, 0.1667, 0.3778], ["C", 0.8333, 0.5, 0.3778], ["C", 0.0, 0.8333, 0.3778], ["C", 0.0, 0.3333, 0.3778], ["H", 0.1667, 0.6667, 0.3536], ["H", 0.3333, 0.0, 0.3536], ["H", 0.1667, 0.1667, 0.3536], ["H", 0.3333, 0.5, 0.3536], ["H", 0.5, 0.8333, 0.3536], ["H", 0.5, 0.3333, 0.3536], ["H", 0.6667, 0.6667, 0.3536], ["H", 0.8333, 0.0, 0.3536], ["H", 0.6667, 0.1667, 0.3536], ["H", 0.8333, 0.5, 0.3536], ["H", 0.0, 0.8333, 0.3536], ["H", 0.0, 0.3333, 0.3536], ["Si", 0.9974, 0.4969, 0.0018], ["Si", 0.1632, 0.8326, 0.0005], ["Si", 0.9983, 0.0022, 0.0006], ["Si", 0.1689, 0.3371, 0.9988], ["Si", 0.3337, 0.6714, 0.0011], ["Si", 0.3335, 0.1685, 0.9988], ["Si", 0.5003, 0.5008, 0.9996], ["Si", 0.6637, 0.8339, 0.999], ["Si", 0.4981, 0.0021, 0.9999], ["Si", 0.6639, 0.3326, 0.9989], ["Si", 0.8275, 0.6655, 0.0014], ["Si", 0.8339, 0.1673, 0.0001], ["C", 0.1646, 0.666, 0.0147], ["C", 0.331, 0.0004, 0.0136], ["C", 0.1666, 0.169, 0.0137], ["C", 0.334, 0.5025, 0.0136], ["C", 0.4998, 0.8363, 0.0144], ["C", 0.4994, 0.3344, 0.0139], ["C", 0.6637, 0.668, 0.0142], ["C", 0.8303, 0.9993, 0.0141], ["C", 0.6665, 0.1677, 0.0135], ["C", 0.8309, 0.4993, 0.0144], ["C", 0.9965, 0.8337, 0.0143], ["C", 0.0008, 0.333, 0.0143], ["Si", 0.1665, 0.6666, 0.0573], ["Si", 0.3329, 0.0003, 0.0566], ["Si", 0.1669, 0.1674, 0.0566], ["Si", 0.3334, 0.5, 0.0567], ["Si", 0.5003, 0.8341, 0.057], ["Si", 0.4999, 0.3335, 0.0566], ["Si", 0.6661, 0.667, 0.057], ["Si", 0.8325, 0.9997, 0.0569], ["Si", 0.6665, 0.1669, 0.0566], ["Si", 0.8325, 0.4996, 0.0572], ["Si", 0.9995, 0.8337, 0.0571], ["Si", 0.0004, 0.3331, 0.0571], ["C", 0.1667, 0.5, 0.0711], ["C", 0.3333, 0.8333, 0.0711], ["C", 0.1667, 1.0, 0.0711], ["C", 0.3333, 0.3333, 0.0711], ["C", 0.5, 0.6667, 0.0711], ["C", 0.5, 0.1667, 0.0711], ["C", 0.6667, 0.5, 0.0711], ["C", 0.8333, 0.8333, 0.0711], ["C", 0.6667, 1.0, 0.0711], ["C", 0.8333, 0.3333, 0.0711], ["C", 0.0, 0.6667, 0.0711], ["C", 0.0, 0.1667, 0.0711], ["Si", 0.1667, 0.5, 0.1139], ["Si", 0.3333, 0.8333, 0.1139], ["Si", 0.1667, 1.0, 0.1139], ["Si", 0.3333, 0.3333, 0.1139], ["Si", 0.5, 0.6667, 0.1139], ["Si", 0.5, 0.1667, 0.1139], ["Si", 0.6667, 0.5, 0.1139], ["Si", 0.8333, 0.8333, 0.1139], ["Si", 0.6667, 1.0, 0.1139], ["Si", 0.8333, 0.3333, 0.1139], ["Si", 0.0, 0.6667, 0.1139], ["Si", 0.0, 0.1667, 0.1139], ["C", 0.1667, 0.6667, 0.1282], ["C", 0.3333, 0.0, 0.1282], ["C", 0.1667, 0.1667, 0.1282], ["C", 0.3333, 0.5, 0.1282], ["C", 0.5, 0.8333, 0.1282], ["C", 0.5, 0.3333, 0.1282], ["C", 0.6667, 0.6667, 0.1282], ["C", 0.8333, 0.0, 0.1282], ["C", 0.6667, 0.1667, 0.1282], ["C", 0.8333, 0.5, 0.1282], ["C", 0.0, 0.8333, 0.1282], ["C", 0.0, 0.3333, 0.1282], ["Si", 0.1667, 0.6667, 0.1709], ["Si", 0.3333, 0.0, 0.1709], ["Si", 0.1667, 0.1667, 0.1709], ["Si", 0.3333, 0.5, 0.1709], ["Si", 0.5, 0.8333, 0.1709], ["Si", 0.5, 0.3333, 0.1709], ["Si", 0.6667, 0.6667, 0.1709], ["Si", 0.8333, 0.0, 0.1709], ["Si", 0.6667, 0.1667, 0.1709], ["Si", 0.8333, 0.5, 0.1709], ["Si", 0.0, 0.8333, 0.1709], ["Si", 0.0, 0.3333, 0.1709], ["C", 1.0, 0.5, 0.185], ["C", 0.1667, 0.8333, 0.185], ["C", 0.0, 0.0, 0.185], ["C", 0.1667, 0.3333, 0.185], ["C", 0.3333, 0.6667, 0.185], ["C", 0.3333, 0.1667, 0.185], ["C", 0.5, 0.5, 0.185], ["C", 0.6667, 0.8333, 0.185], ["C", 0.5, 1.0, 0.185], ["C", 0.6667, 0.3333, 0.185], ["C", 0.8333, 0.6667, 0.185], ["C", 0.8333, 0.1667, 0.185], ["Si", 1.0, 0.5, 0.2278], ["Si", 0.1667, 0.8333, 0.2278], ["Si", 0.0, 0.0, 0.2278], ["Si", 0.1667, 0.3333, 0.2278], ["Si", 0.3333, 0.6667, 0.2278], ["Si", 0.3333, 0.1667, 0.2278], ["Si", 0.5, 0.5, 0.2278], ["Si", 0.6667, 0.8333, 0.2278], ["Si", 0.5, 1.0, 0.2278], ["Si", 0.6667, 0.3333, 0.2278], ["Si", 0.8333, 0.6667, 0.2278], ["Si", 0.8333, 0.1667, 0.2278], ["C", 0.1667, 0.6667, 0.2421], ["C", 0.3333, 0.0, 0.2421], ["C", 0.1667, 0.1667, 0.2421], ["C", 0.3333, 0.5, 0.2421], ["C", 0.5, 0.8333, 0.2421], ["C", 0.5, 0.3333, 0.2421], ["C", 0.6667, 0.6667, 0.2421], ["C", 0.8333, 0.0, 0.2421], ["C", 0.6667, 0.1667, 0.2421], ["C", 0.8333, 0.5, 0.2421], ["C", 0.0, 0.8333, 0.2421], ["C", 0.0, 0.3333, 0.2421], ["H", 0.1667, 0.6667, 0.2663], ["H", 0.3333, 0.0, 0.2663], ["H", 0.1667, 0.1667, 0.2663], ["H", 0.3333, 0.5, 0.2663], ["H", 0.5, 0.8333, 0.2663], ["H", 0.5, 0.3333, 0.2663], ["H", 0.6667, 0.6667, 0.2663], ["H", 0.8333, 0.0, 0.2663], ["H", 0.6667, 0.1667, 0.2663], ["H", 0.8333, 0.5, 0.2663], ["H", 0.0, 0.8333, 0.2663], ["H", 0.0, 0.3333, 0.2663], ["O", 0.3173, 0.9721, 0.8424], ["O", 0.6712, 0.7001, 0.7121], ["O", 0.8924, 0.8257, 0.755], ["Hf", 0.7041, 0.2355, 0.8053], ["Al", 0.8983, 0.6142, 0.8413], ["Hf", 0.8332, 0.1603, 0.8821], ["O", 0.7133, 0.4806, 0.8418], ["O", 0.6735, 0.6897, 0.8051], ["Hf", 0.1727, 0.4779, 0.6853], ["O", 0.986, 0.4719, 0.6568], ["O", 0.4377, 0.8422, 0.8893], ["O", 0.9344, 0.9596, 0.8118], ["Al", 0.6339, 0.2733, 0.7414], ["Al", 0.9046, 0.5289, 0.7788], ["N", 0.9075, 0.7647, 0.8604], ["O", 0.3415, 0.6831, 0.9634], ["O", 0.164, 0.128, 0.7163], ["Hf", 0.1006, 0.4621, 0.8313], ["O", 0.4829, 0.522, 0.7701], ["N", 0.3349, 0.1752, 0.9604], ["O", 0.8824, 0.0119, 0.8646], ["O", 0.5189, 0.2357, 0.8193], ["O", 0.514, 0.4977, 0.6574], ["N", 0.6643, 0.837, 0.9595], ["Al", 0.9782, 0.1563, 0.6791], ["O", 0.0175, 0.559, 0.8585], ["O", 0.3283, 0.2693, 0.9035], ["Al", 0.9917, 0.3258, 0.9394], ["Al", 0.8367, 0.3432, 0.6839], ["Al", 0.9961, 0.9544, 0.7253], ["O", 0.6643, 0.3317, 0.6571], ["O", 0.0394, 0.0293, 0.6585], ["O", 0.3415, 0.8306, 0.7377], ["Hf", 0.6521, 0.6544, 0.9306], ["N", 0.1714, 0.3506, 0.9592], ["O", 0.8523, 0.1719, 0.963], ["Al", 0.5956, 0.5016, 0.8667], ["Hf", 0.242, 0.6215, 0.7504], ["Al", 0.1922, 0.0069, 0.6812], ["N", 0.7018, 0.1447, 0.8483], ["O", 0.6553, 0.3259, 0.9621], ["O", 0.995, 0.0136, 0.9632], ["Hf", 0.5496, 0.962, 0.7553], ["Hf", 0.3347, 0.3226, 0.7359], ["Al", 0.2871, 0.529, 0.9397], ["O", 0.1332, 0.9873, 0.9032], ["O", 0.7039, 0.0078, 0.9131], ["O", 0.4652, 0.471, 0.8372], ["O", 0.8243, 0.653, 0.9635], ["O", 0.1602, 0.9469, 0.7792], ["N", 0.7085, 0.4161, 0.7728], ["O", 0.4639, 0.7457, 0.7739], ["O", 0.5079, 0.997, 0.8016], ["Hf", 0.352, 0.0751, 0.793], ["Hf", 0.6719, 0.5381, 0.6868], ["O", 0.3013, 0.5832, 0.8513], ["O", 0.917, 0.4118, 0.8073], ["Hf", 0.5561, 0.4236, 0.7996], ["O", 0.6744, 0.8343, 0.6565], ["O", 0.5604, 0.898, 0.7081], ["O", 0.8819, 0.3434, 0.9071], ["O", 0.9794, 0.3105, 0.7001], ["Hf", 0.5062, 0.2702, 0.9292], ["Hf", 0.5113, 0.869, 0.9339], ["O", 0.1454, 0.503, 0.9153], ["Al", 0.0116, 0.5245, 0.8974], ["Hf", 0.3616, 0.849, 0.6904], ["Hf", 0.4346, 0.6213, 0.8109], ["Al", 0.6985, 0.8701, 0.6943], ["O", 0.3485, 0.1661, 0.657], ["O", 0.4684, 0.1178, 0.7549], ["O", 0.986, 0.6649, 0.9123], ["O", 0.1689, 0.6552, 0.7009], ["O", 0.3593, 0.0321, 0.6996], ["Hf", 0.6662, 0.7322, 0.7586], ["Hf", 0.1718, 0.1662, 0.9349], ["O", 0.6165, 0.4683, 0.9059], ["O", 0.8794, 0.0006, 0.7045], ["O", 0.8378, 0.1652, 0.6567], ["O", 0.4936, 0.9982, 0.9626], ["Al", 0.9862, 0.6552, 0.9515], ["O", 0.9414, 0.6773, 0.8039], ["O", 0.8209, 0.6606, 0.6565], ["O", 0.5452, 0.8027, 0.8396], ["O", 0.1394, 0.8079, 0.9642], ["O", 0.717, 0.9292, 0.7587], ["O", 0.4465, 0.635, 0.9168], ["O", 0.841, 0.8369, 0.9191], ["O", 0.0218, 0.2668, 0.8469], ["Al", 0.9848, 0.8509, 0.7895], ["O", 0.2248, 0.5218, 0.7942], ["O", 0.5106, 0.5114, 0.9624], ["O", 0.6659, 0.222, 0.7048], ["O", 0.3329, 0.6673, 0.6585], ["O", 0.1947, 0.8601, 0.6573], ["Al", 0.5122, 0.1673, 0.678], ["O", 0.3527, 0.2618, 0.779], ["Hf", 0.5028, 0.9706, 0.8488], ["Al", 0.8387, 0.9961, 0.9393], ["Al", 0.0277, 0.1054, 0.8377], ["O", 0.4793, 0.1349, 0.8954], ["O", 0.5051, 0.0137, 0.6564], ["Al", 0.9717, 0.8203, 0.8976], ["O", 0.1493, 0.3135, 0.6568], ["O", 0.523, 0.3631, 0.7166], ["O", 0.0545, 0.8467, 0.7065], ["O", 0.9885, 0.4938, 0.9636], ["O", 0.8435, 0.5106, 0.7031], ["O", 0.9845, 0.1658, 0.9175], ["O", 0.6195, 0.677, 0.8772], ["Al", 0.45, 0.6889, 0.8763], ["Al", 0.0148, 0.6633, 0.7156], ["N", 0.2725, 0.4712, 0.7239], ["Hf", 0.7711, 0.8217, 0.8432], ["Hf", 0.2921, 0.0975, 0.8734], ["O", 0.7206, 0.1773, 0.7638], ["O", 0.2049, 0.151, 0.8405], ["N", 0.0455, 0.6033, 0.7524]]}, "structure_after_r2scan": {"lattice_angstrom": [[9.228, 5.328, 0.0], [-9.228, 5.328, 0.0], [0.0, 0.0, 44.212]], "sites_fractional": [["Si", 0.9966, 0.4945, 0.6201], ["Si", 0.1709, 0.8352, 0.6204], ["Si", 0.007, 0.0023, 0.6209], ["Si", 0.1645, 0.3281, 0.6191], ["Si", 0.3344, 0.6662, 0.6208], ["Si", 0.3368, 0.167, 0.6194], ["Si", 0.5022, 0.4995, 0.6203], ["Si", 0.6689, 0.8325, 0.6204], ["Si", 0.5011, 0.0005, 0.6192], ["Si", 0.667, 0.3338, 0.6188], ["Si", 0.8319, 0.6662, 0.6201], ["Si", 0.8333, 0.1644, 0.6193], ["C", 0.166, 0.6648, 0.607], ["C", 0.3352, 0.0002, 0.6048], ["C", 0.1702, 0.1663, 0.6053], ["C", 0.3332, 0.4984, 0.607], ["C", 0.5009, 0.8328, 0.6064], ["C", 0.5012, 0.3334, 0.6054], ["C", 0.6664, 0.6663, 0.6053], ["C", 0.8373, 0.9994, 0.6064], ["C", 0.6681, 0.167, 0.6056], ["C", 0.8337, 0.4998, 0.6057], ["C", 0.0019, 0.8334, 0.607], ["C", 1.0, 0.331, 0.6049], ["Si", 0.1664, 0.6663, 0.5636], ["Si", 0.3335, 1.0, 0.5627], ["Si", 0.1672, 0.1664, 0.5628], ["Si", 0.3333, 0.4998, 0.5634], ["Si", 0.4998, 0.8329, 0.5633], ["Si", 0.5001, 0.3333, 0.5628], ["Si", 0.6664, 0.6665, 0.563], ["Si", 0.8345, 0.9998, 0.5633], ["Si", 0.6669, 0.1668, 0.5628], ["Si", 0.8333, 0.4999, 0.563], ["Si", 0.0002, 0.8335, 0.5635], ["Si", 0.9999, 0.3329, 0.5627], ["C", 0.1667, 0.5, 0.5488], ["C", 0.3333, 0.8333, 0.5488], ["C", 0.1667, 1.0, 0.5488], ["C", 0.3333, 0.3333, 0.5488], ["C", 0.5, 0.6667, 0.5488], ["C", 0.5, 0.1667, 0.5488], ["C", 0.6667, 0.5, 0.5488], ["C", 0.8333, 0.8333, 0.5488], ["C", 0.6667, 1.0, 0.5488], ["C", 0.8333, 0.3333, 0.5488], ["C", 0.0, 0.6667, 0.5488], ["C", 0.0, 0.1667, 0.5488], ["Si", 0.1667, 0.5, 0.5059], ["Si", 0.3333, 0.8333, 0.5059], ["Si", 0.1667, 1.0, 0.5059], ["Si", 0.3333, 0.3333, 0.5059], ["Si", 0.5, 0.6667, 0.5059], ["Si", 0.5, 0.1667, 0.5059], ["Si", 0.6667, 0.5, 0.5059], ["Si", 0.8333, 0.8333, 0.5059], ["Si", 0.6667, 1.0, 0.5059], ["Si", 0.8333, 0.3333, 0.5059], ["Si", 0.0, 0.6667, 0.5059], ["Si", 0.0, 0.1667, 0.5059], ["C", 0.1667, 0.6667, 0.4917], ["C", 0.3333, 0.0, 0.4917], ["C", 0.1667, 0.1667, 0.4917], ["C", 0.3333, 0.5, 0.4917], ["C", 0.5, 0.8333, 0.4917], ["C", 0.5, 0.3333, 0.4917], ["C", 0.6667, 0.6667, 0.4917], ["C", 0.8333, 0.0, 0.4917], ["C", 0.6667, 0.1667, 0.4917], ["C", 0.8333, 0.5, 0.4917], ["C", 0.0, 0.8333, 0.4917], ["C", 0.0, 0.3333, 0.4917], ["Si", 0.1667, 0.6667, 0.449], ["Si", 0.3333, 0.0, 0.449], ["Si", 0.1667, 0.1667, 0.449], ["Si", 0.3333, 0.5, 0.449], ["Si", 0.5, 0.8333, 0.449], ["Si", 0.5, 0.3333, 0.449], ["Si", 0.6667, 0.6667, 0.449], ["Si", 0.8333, 0.0, 0.449], ["Si", 0.6667, 0.1667, 0.449], ["Si", 0.8333, 0.5, 0.449], ["Si", 0.0, 0.8333, 0.449], ["Si", 0.0, 0.3333, 0.449], ["C", 1.0, 0.5, 0.4349], ["C", 0.1667, 0.8333, 0.4349], ["C", 0.0, 0.0, 0.4349], ["C", 0.1667, 0.3333, 0.4349], ["C", 0.3333, 0.6667, 0.4349], ["C", 0.3333, 0.1667, 0.4349], ["C", 0.5, 0.5, 0.4349], ["C", 0.6667, 0.8333, 0.4349], ["C", 0.5, 1.0, 0.4349], ["C", 0.6667, 0.3333, 0.4349], ["C", 0.8333, 0.6667, 0.4349], ["C", 0.8333, 0.1667, 0.4349], ["Si", 1.0, 0.5, 0.392], ["Si", 0.1667, 0.8333, 0.392], ["Si", 0.0, 0.0, 0.392], ["Si", 0.1667, 0.3333, 0.392], ["Si", 0.3333, 0.6667, 0.392], ["Si", 0.3333, 0.1667, 0.392], ["Si", 0.5, 0.5, 0.392], ["Si", 0.6667, 0.8333, 0.392], ["Si", 0.5, 1.0, 0.392], ["Si", 0.6667, 0.3333, 0.392], ["Si", 0.8333, 0.6667, 0.392], ["Si", 0.8333, 0.1667, 0.392], ["C", 0.1667, 0.6667, 0.3778], ["C", 0.3333, 0.0, 0.3778], ["C", 0.1667, 0.1667, 0.3778], ["C", 0.3333, 0.5, 0.3778], ["C", 0.5, 0.8333, 0.3778], ["C", 0.5, 0.3333, 0.3778], ["C", 0.6667, 0.6667, 0.3778], ["C", 0.8333, 0.0, 0.3778], ["C", 0.6667, 0.1667, 0.3778], ["C", 0.8333, 0.5, 0.3778], ["C", 0.0, 0.8333, 0.3778], ["C", 0.0, 0.3333, 0.3778], ["H", 0.1667, 0.6667, 0.3536], ["H", 0.3333, 0.0, 0.3536], ["H", 0.1667, 0.1667, 0.3536], ["H", 0.3333, 0.5, 0.3536], ["H", 0.5, 0.8333, 0.3536], ["H", 0.5, 0.3333, 0.3536], ["H", 0.6667, 0.6667, 0.3536], ["H", 0.8333, 0.0, 0.3536], ["H", 0.6667, 0.1667, 0.3536], ["H", 0.8333, 0.5, 0.3536], ["H", 0.0, 0.8333, 0.3536], ["H", 0.0, 0.3333, 0.3536], ["Si", 0.997, 0.4962, 0.0016], ["Si", 0.1627, 0.8316, 0.0003], ["Si", 0.998, 0.0013, 0.0004], ["Si", 0.1684, 0.3365, 0.9986], ["Si", 0.3332, 0.6707, 0.0011], ["Si", 0.3333, 0.1676, 0.9986], ["Si", 0.5004, 0.5003, 0.9998], ["Si", 0.6635, 0.8334, 0.9988], ["Si", 0.4976, 0.0013, 0.9998], ["Si", 0.6636, 0.3318, 0.9988], ["Si", 0.8275, 0.6648, 0.0013], ["Si", 0.8335, 0.1666, 0.9999], ["C", 0.1644, 0.6652, 0.0147], ["C", 0.3306, 0.9994, 0.0135], ["C", 0.1663, 0.1682, 0.0135], ["C", 0.3339, 0.5021, 0.0136], ["C", 0.4994, 0.8357, 0.0142], ["C", 0.4992, 0.3337, 0.0139], ["C", 0.6641, 0.6676, 0.0142], ["C", 0.8305, 0.9991, 0.014], ["C", 0.6662, 0.1669, 0.0134], ["C", 0.8308, 0.4988, 0.0142], ["C", 0.9965, 0.8334, 0.0142], ["C", 0.0001, 0.3325, 0.0142], ["Si", 0.1664, 0.6663, 0.0572], ["Si", 0.3328, 0.9999, 0.0565], ["Si", 0.1668, 0.1673, 0.0565], ["Si", 0.3333, 0.4999, 0.0567], ["Si", 0.5003, 0.8339, 0.0569], ["Si", 0.4998, 0.3333, 0.0566], ["Si", 0.6662, 0.667, 0.0569], ["Si", 0.8324, 0.9995, 0.0568], ["Si", 0.6665, 0.1666, 0.0565], ["Si", 0.8324, 0.4994, 0.057], ["Si", 0.9993, 0.8335, 0.057], ["Si", 0.0003, 0.333, 0.057], ["C", 0.1667, 0.5, 0.0711], ["C", 0.3333, 0.8333, 0.0711], ["C", 0.1667, 1.0, 0.0711], ["C", 0.3333, 0.3333, 0.0711], ["C", 0.5, 0.6667, 0.0711], ["C", 0.5, 0.1667, 0.0711], ["C", 0.6667, 0.5, 0.0711], ["C", 0.8333, 0.8333, 0.0711], ["C", 0.6667, 1.0, 0.0711], ["C", 0.8333, 0.3333, 0.0711], ["C", 0.0, 0.6667, 0.0711], ["C", 0.0, 0.1667, 0.0711], ["Si", 0.1667, 0.5, 0.1139], ["Si", 0.3333, 0.8333, 0.1139], ["Si", 0.1667, 1.0, 0.1139], ["Si", 0.3333, 0.3333, 0.1139], ["Si", 0.5, 0.6667, 0.1139], ["Si", 0.5, 0.1667, 0.1139], ["Si", 0.6667, 0.5, 0.1139], ["Si", 0.8333, 0.8333, 0.1139], ["Si", 0.6667, 1.0, 0.1139], ["Si", 0.8333, 0.3333, 0.1139], ["Si", 0.0, 0.6667, 0.1139], ["Si", 0.0, 0.1667, 0.1139], ["C", 0.1667, 0.6667, 0.1282], ["C", 0.3333, 0.0, 0.1282], ["C", 0.1667, 0.1667, 0.1282], ["C", 0.3333, 0.5, 0.1282], ["C", 0.5, 0.8333, 0.1282], ["C", 0.5, 0.3333, 0.1282], ["C", 0.6667, 0.6667, 0.1282], ["C", 0.8333, 0.0, 0.1282], ["C", 0.6667, 0.1667, 0.1282], ["C", 0.8333, 0.5, 0.1282], ["C", 0.0, 0.8333, 0.1282], ["C", 0.0, 0.3333, 0.1282], ["Si", 0.1667, 0.6667, 0.1709], ["Si", 0.3333, 0.0, 0.1709], ["Si", 0.1667, 0.1667, 0.1709], ["Si", 0.3333, 0.5, 0.1709], ["Si", 0.5, 0.8333, 0.1709], ["Si", 0.5, 0.3333, 0.1709], ["Si", 0.6667, 0.6667, 0.1709], ["Si", 0.8333, 0.0, 0.1709], ["Si", 0.6667, 0.1667, 0.1709], ["Si", 0.8333, 0.5, 0.1709], ["Si", 0.0, 0.8333, 0.1709], ["Si", 0.0, 0.3333, 0.1709], ["C", 1.0, 0.5, 0.185], ["C", 0.1667, 0.8333, 0.185], ["C", 0.0, 0.0, 0.185], ["C", 0.1667, 0.3333, 0.185], ["C", 0.3333, 0.6667, 0.185], ["C", 0.3333, 0.1667, 0.185], ["C", 0.5, 0.5, 0.185], ["C", 0.6667, 0.8333, 0.185], ["C", 0.5, 1.0, 0.185], ["C", 0.6667, 0.3333, 0.185], ["C", 0.8333, 0.6667, 0.185], ["C", 0.8333, 0.1667, 0.185], ["Si", 1.0, 0.5, 0.2278], ["Si", 0.1667, 0.8333, 0.2278], ["Si", 0.0, 0.0, 0.2278], ["Si", 0.1667, 0.3333, 0.2278], ["Si", 0.3333, 0.6667, 0.2278], ["Si", 0.3333, 0.1667, 0.2278], ["Si", 0.5, 0.5, 0.2278], ["Si", 0.6667, 0.8333, 0.2278], ["Si", 0.5, 1.0, 0.2278], ["Si", 0.6667, 0.3333, 0.2278], ["Si", 0.8333, 0.6667, 0.2278], ["Si", 0.8333, 0.1667, 0.2278], ["C", 0.1667, 0.6667, 0.2421], ["C", 0.3333, 0.0, 0.2421], ["C", 0.1667, 0.1667, 0.2421], ["C", 0.3333, 0.5, 0.2421], ["C", 0.5, 0.8333, 0.2421], ["C", 0.5, 0.3333, 0.2421], ["C", 0.6667, 0.6667, 0.2421], ["C", 0.8333, 0.0, 0.2421], ["C", 0.6667, 0.1667, 0.2421], ["C", 0.8333, 0.5, 0.2421], ["C", 0.0, 0.8333, 0.2421], ["C", 0.0, 0.3333, 0.2421], ["H", 0.1667, 0.6667, 0.2663], ["H", 0.3333, 0.0, 0.2663], ["H", 0.1667, 0.1667, 0.2663], ["H", 0.3333, 0.5, 0.2663], ["H", 0.5, 0.8333, 0.2663], ["H", 0.5, 0.3333, 0.2663], ["H", 0.6667, 0.6667, 0.2663], ["H", 0.8333, 0.0, 0.2663], ["H", 0.6667, 0.1667, 0.2663], ["H", 0.8333, 0.5, 0.2663], ["H", 0.0, 0.8333, 0.2663], ["H", 0.0, 0.3333, 0.2663], ["O", 0.3132, 0.9644, 0.8427], ["O", 0.6665, 0.6948, 0.712], ["O", 0.8889, 0.8195, 0.7551], ["Hf", 0.7, 0.2264, 0.8054], ["Al", 0.8921, 0.607, 0.8413], ["Hf", 0.8345, 0.157, 0.8818], ["O", 0.7083, 0.4725, 0.8419], ["O", 0.671, 0.6874, 0.8052], ["Hf", 0.1688, 0.4747, 0.6854], ["O", 0.9819, 0.4687, 0.6568], ["O", 0.4349, 0.8364, 0.8896], ["O", 0.9321, 0.9544, 0.8117], ["Al", 0.6283, 0.2652, 0.7417], ["Al", 0.8986, 0.5198, 0.7787], ["N", 0.8988, 0.7565, 0.8603], ["O", 0.3407, 0.6823, 0.9634], ["O", 0.1592, 0.124, 0.7174], ["Hf", 0.0964, 0.457, 0.8312], ["O", 0.4774, 0.5131, 0.7705], ["N", 0.3344, 0.1737, 0.96], ["O", 0.8853, 0.009, 0.8648], ["O", 0.5153, 0.2271, 0.8201], ["O", 0.5108, 0.4948, 0.6572], ["N", 0.6641, 0.8363, 0.9593], ["Al", 0.9728, 0.1525, 0.6792], ["O", 0.0128, 0.5534, 0.8583], ["O", 0.3279, 0.264, 0.9034], ["Al", 0.9909, 0.3236, 0.9393], ["Al", 0.832, 0.3384, 0.6837], ["Al", 0.9911, 0.9497, 0.7254], ["O", 0.661, 0.3285, 0.6571], ["O", 0.0367, 0.0275, 0.6584], ["O", 0.3373, 0.8247, 0.7378], ["Hf", 0.6512, 0.6511, 0.9309], ["N", 0.1699, 0.3494, 0.9589], ["O", 0.8517, 0.17, 0.9628], ["Al", 0.596, 0.5003, 0.867], ["Hf", 0.2369, 0.6162, 0.7507], ["Al", 0.1874, 0.0024, 0.6809], ["N", 0.7018, 0.1361, 0.8479], ["O", 0.6549, 0.3247, 0.9619], ["O", 0.9944, 0.0117, 0.963], ["Hf", 0.5454, 0.9544, 0.7553], ["Hf", 0.3314, 0.3193, 0.7368], ["Al", 0.2852, 0.528, 0.9397], ["O", 0.1303, 0.983, 0.9026], ["O", 0.7029, 0.0047, 0.9126], ["O", 0.4642, 0.4685, 0.8376], ["O", 0.8237, 0.6517, 0.9632], ["O", 0.1567, 0.9333, 0.7805], ["N", 0.7016, 0.4076, 0.7729], ["O", 0.4621, 0.7393, 0.7738], ["O", 0.5046, 0.9891, 0.8021], ["Hf", 0.3472, 0.0663, 0.7938], ["Hf", 0.6675, 0.5331, 0.6864], ["O", 0.2971, 0.5785, 0.8514], ["O", 0.9131, 0.4021, 0.8069], ["Hf", 0.5502, 0.4139, 0.8003], ["O", 0.672, 0.8325, 0.6565], ["O", 0.5562, 0.8943, 0.7077], ["O", 0.8822, 0.3409, 0.9069], ["O", 0.9754, 0.3069, 0.7002], ["Hf", 0.5065, 0.2648, 0.9291], ["Hf", 0.5099, 0.8673, 0.934], ["O", 0.1455, 0.5026, 0.915], ["Al", 0.0108, 0.5228, 0.8972], ["Hf", 0.3568, 0.8447, 0.6903], ["Hf", 0.4308, 0.6163, 0.8112], ["Al", 0.6936, 0.8642, 0.6944], ["O", 0.3447, 0.1626, 0.6569], ["O", 0.4642, 0.1101, 0.7555], ["O", 0.9849, 0.6628, 0.9121], ["O", 0.1639, 0.6512, 0.7008], ["O", 0.3537, 0.027, 0.6996], ["Hf", 0.6617, 0.7257, 0.7587], ["Hf", 0.1714, 0.1633, 0.9347], ["O", 0.6153, 0.4643, 0.9061], ["O", 0.8749, 0.9955, 0.7043], ["O", 0.8346, 0.1638, 0.6566], ["O", 0.494, 0.9982, 0.9624], ["Al", 0.9855, 0.6538, 0.9512], ["O", 0.9332, 0.6673, 0.8038], ["O", 0.8166, 0.6563, 0.6565], ["O", 0.5418, 0.7972, 0.84], ["O", 0.1379, 0.8065, 0.964], ["O", 0.7139, 0.9228, 0.7575], ["O", 0.4447, 0.6312, 0.9171], ["O", 0.839, 0.8348, 0.9187], ["O", 0.0227, 0.2624, 0.8463], ["Al", 0.9797, 0.8421, 0.7898], ["O", 0.2206, 0.5188, 0.7943], ["O", 0.5104, 0.5105, 0.9625], ["O", 0.6605, 0.2176, 0.7048], ["O", 0.3289, 0.6643, 0.6584], ["O", 0.1906, 0.8568, 0.6572], ["Al", 0.5066, 0.1636, 0.6781], ["O", 0.3486, 0.2528, 0.7796], ["Hf", 0.4999, 0.9659, 0.8495], ["Al", 0.8374, 0.9937, 0.9393], ["Al", 0.0272, 0.1004, 0.8374], ["O", 0.4777, 0.1275, 0.8952], ["O", 0.5011, 0.011, 0.6564], ["Al", 0.9679, 0.8165, 0.8972], ["O", 0.1462, 0.3118, 0.6567], ["O", 0.5154, 0.3562, 0.7165], ["O", 0.0493, 0.8422, 0.7064], ["O", 0.9876, 0.4922, 0.9634], ["O", 0.8392, 0.5061, 0.703], ["O", 0.9843, 0.1636, 0.9174], ["O", 0.6163, 0.6734, 0.8777], ["Al", 0.446, 0.6829, 0.8766], ["Al", 0.0098, 0.6585, 0.7157], ["N", 0.2687, 0.4673, 0.7242], ["Hf", 0.7672, 0.82, 0.8432], ["Hf", 0.2905, 0.0933, 0.8732], ["O", 0.7165, 0.17, 0.7636], ["O", 0.2043, 0.144, 0.8397], ["N", 0.0395, 0.5949, 0.7522]]}, "definitions": "The barrier for holes is the channel's valence edge less the insulator's, and that for electrons is the insulator's conduction edge less the channel's. By our own rule, the glass's valence edge passes over one filled level for every 20 anions, which in oxides usually puts it 0.2 to 0.7 eV under the highest, and with nitrogen can put it further. Its conduction edge passes over up to as many empty levels that are spread over fewer than ten atoms.", "run_times": ["r²SCAN and HSE06 on the channel's crystal (8 atoms): 8 s on 16 vCPUs (Intel Xeon).", "melt, quench and vibrations of the glass with PET-MAD, 6 runs (112 atoms): 1,191 to 1,265 s each on 4 vCPUs (Intel Xeon).", "r²SCAN relaxation of the glass in the DFT code, 6 runs (112 atoms): 150 to 450 s each on 16 vCPUs (AMD EPYC).", "levels of the glass in the DFT code, once with HSE06 and twice with dielectric-dependent PBE0, 6 runs (112 atoms): 351 to 1,227 s each on 16 vCPUs (AMD EPYC, Intel Xeon).", "melt and quench of the insulator on the channel with PET-MAD, 10 runs (286 atoms): 765 to 1,638 s each on 16 vCPUs (AMD EPYC, Intel Xeon).", "r²SCAN relaxation of the stack in the DFT code, 10 runs (382 atoms): 304 to 723 s each on 16 vCPUs (Intel Xeon)."]}